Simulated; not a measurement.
{"material": "GaN with Be on 8.33% of the cation sites and Ti on 8.33% of the cation sites, stress-free", "wanted": "its permittivity, stiffness and piezoelectric constants", "series": ["GaN with 4 X on cation sites and 4 Ti on cation sites, in a cell of 48 formula units, stress-free: the element X changes", "GaN with n Be on cation sites and n Ti on cation sites, in a cell of 48 formula units, stress-free: the number n changes", "GaN with 4 Be on cation sites and 4 X on cation sites, in a cell of 48 formula units, stress-free: the element X changes"], "method": "Plane-wave PAW DFT in our DFT code, at 0 K, in a neutral periodic cell of 48 formula units, Ga40Be4Ti4N48, with a smooth cutoff centred at 570 eV (510 in HSE06). Structures were searched with the learned potential PET-MAD, and relaxed on the forces of r²SCAN+rVV10. The cations are in one fixed quasi-random arrangement. The cell's a and c are relaxed, and it keeps its hexagonal shape. Values in r²SCAN, PBEsol, LDA and HSE06 are each relaxed again in that functional, on its own lattice. Gaps are between the last filled and the first empty level on four k-points that include Γ, after a search for lower electronic states. Optical permittivities and Born charges are by perturbation theory, on k-points that our DFT code refines. The ions' harmonic response, the stiffness and the Berry phases are by finite differences on a shifted 2×2×2 k-mesh, and in HSE06 on those four points.", "definitions": "Permittivities are relative and at fixed strain, stiffnesses are at fixed field, and piezoelectric constants are the proper ones. All are those of one domain, with no part from moving walls, hopping defects or a change of phase. Axis 3 is c, from a cation to the anion that it bonds along c, and the tensors are averaged about it. d33f = e33/C33 and e31f = e31 − e33·C13/C33 are a clamped film's, kt² = e33²/(e33² + ε₀·ε33·C33), and the sound speed is the longitudinal one at open circuit. The effective polar frequency is that at which one vibration with all the Born charges' strength would give the ions' part of the permittivity. The shifts are means along axis 3, for a field or a strain along it, and linearity is tested only there. Coordinations are Hoppe's effective ones.", "known_errors": ["Mean errors of r²SCAN+rVV10 against measurements at room temperature, with marks that were set beforehand: undoped wurtzites' stiffness, 5% on 15 values (mark 10%); undoped wurtzites' piezoelectric constants, 17% on 6 values (mark 20%); undoped wurtzites' static permittivity, 8% on 5 values (mark 15%); d33 in wurtzite alloys other than AlScN, 57% on 4 values (mark 30%), which misses; their gain in d33, 37% on 6 changes with doping (mark 50%); wurtzites' optical permittivity, 12% on 11 values (mark 10%) and 37% on 5 changes with doping (mark 50%), which misses.", "For GaN alone, the sizes were off by these amounts: static permittivity +0 to +1% (2 values); stiffness −2 to +5% (5 values); optical permittivity +1% (1 value).", "Most alloys' measured values are films' or resonators', and laboratories differ by up to about half, so that error may not all be the method's. Strained films, GaN's piezoelectric constants and hosts other than AlN, GaN and ZnO weren't checked against measurements.", "Against denser k-meshes, in three alloys, the semilocal permittivities, stiffnesses and e33 moved by 0.2% at most, and the shears' e by under 2%.", "In 8 polar cells VASP, along our DFT code's patterns of shifts, differed on average by 12.6% in the ions' part of ε33, 1.2% in e33 and 0.3% in C33.", "In 12 nitride alloys, the standard deviation between two or three quasi-random arrangements was 0 to 8% in e33, 1 to 12% in d33f and 0 to 5% in ε33."], "phases": {"wurtzite": {"static_permittivity_33": {"r²SCAN+rVV10": 12.2, "r²SCAN": 12.33, "PBEsol": 12.97, "LDA": 12.5, "HSE06": 12.0}, "static_permittivity_11": {"r²SCAN+rVV10": 10.42, "r²SCAN": 10.5, "PBEsol": 11.03, "LDA": 10.65, "HSE06": 10.17}, "optical_permittivity_33": {"r²SCAN+rVV10": 5.92, "r²SCAN": 5.9, "PBEsol": 6.46, "LDA": 6.32, "HSE06": 5.52}, "optical_permittivity_11": {"r²SCAN+rVV10": 5.65, "r²SCAN": 5.64, "PBEsol": 6.15, "LDA": 6.01, "HSE06": 5.3}, "e33_C_per_m2": {"r²SCAN+rVV10": 0.78, "r²SCAN": 0.7, "PBEsol": 0.76, "LDA": 0.84, "HSE06": 0.73}, "e31_C_per_m2": {"r²SCAN+rVV10": -0.35, "r²SCAN": -0.31, "PBEsol": -0.36, "LDA": -0.4, "HSE06": -0.31}, "e15_C_per_m2": {"r²SCAN+rVV10": -0.22, "r²SCAN": -0.19, "PBEsol": -0.22, "LDA": -0.24, "HSE06": -0.19}, "d33_pm_per_V": {"r²SCAN+rVV10": 2.9, "r²SCAN": 2.6, "PBEsol": 3.0, "LDA": 3.1, "HSE06": 2.7}, "d31_pm_per_V": {"r²SCAN+rVV10": -1.4, "r²SCAN": -1.2, "PBEsol": -1.4, "LDA": -1.5, "HSE06": -1.2}, "d15_pm_per_V": {"r²SCAN+rVV10": -2.4, "r²SCAN": -2.0, "PBEsol": -2.5, "LDA": -2.7, "HSE06": -2.0}, "d33f_pm_per_V": {"r²SCAN+rVV10": 2.12, "r²SCAN": 1.92, "PBEsol": 2.18, "LDA": 2.24, "HSE06": 2.0}, "e31f_C_per_m2": {"r²SCAN+rVV10": -0.57, "r²SCAN": -0.51, "PBEsol": -0.58, "LDA": -0.64, "HSE06": -0.51}, "thickness_coupling_kt2_percent": {"r²SCAN+rVV10": 1.5, "r²SCAN": 1.2, "PBEsol": 1.4, "LDA": 1.7, "HSE06": 1.4}, "C33_GPa": {"r²SCAN+rVV10": 369, "r²SCAN": 365, "PBEsol": 350, "LDA": 373, "HSE06": 367}, "C11_GPa": {"r²SCAN+rVV10": 348, "r²SCAN": 344, "PBEsol": 328, "LDA": 348, "HSE06": 350}, "C12_GPa": {"r²SCAN+rVV10": 136, "r²SCAN": 131, "PBEsol": 128, "LDA": 138, "HSE06": 133}, "C13_GPa": {"r²SCAN+rVV10": 105, "r²SCAN": 102, "PBEsol": 101, "LDA": 109, "HSE06": 104}, "C44_GPa": {"r²SCAN+rVV10": 92, "r²SCAN": 92, "PBEsol": 86, "LDA": 90, "HSE06": 95}, "sound_speed_along_c_km_per_s": {"r²SCAN+rVV10": 8.07, "r²SCAN": 8.04, "PBEsol": 7.87, "LDA": 8.03, "HSE06": 8.06}, "gap_eV": {"r²SCAN+rVV10": 2.07, "r²SCAN": 2.08, "PBEsol": 1.78, "LDA": 1.73, "HSE06": 3.04}, "lattice_constants_A": {"r²SCAN+rVV10": [3.162, 5.122], "r²SCAN": [3.169, 5.133], "PBEsol": [3.165, 5.131], "LDA": [3.136, 5.086], "HSE06": [3.168, 5.124]}, "what_explains_them_in_r²SCAN+rVV10": {"c_over_a": 1.62, "mean_u": 0.378, "least_and_most_buckling_of_a_column_A": [0.58, 0.7], "volume_per_cation_site_A3": 22.17, "density_g_per_cm3": 5.756, "by_element": {"Ga": {"coordination": 4.0, "bond_A": 1.942, "bader_charge_e": 1.66, "born_charge_11_33_e": [2.66, 2.81], "shift_against_N_pm_per_MV_per_cm": 0.26, "shift_against_N_pm_per_percent_of_strain": 0.86}, "Be": {"coordination": 3.9, "bond_A": 1.814, "bader_charge_e": 1.73, "born_charge_11_33_e": [1.85, 2.07], "shift_against_N_pm_per_MV_per_cm": 0.29, "shift_against_N_pm_per_percent_of_strain": -0.06}, "Ti": {"coordination": 4.0, "bond_A": 1.92, "bader_charge_e": 2.04, "born_charge_11_33_e": [3.5, 3.92], "shift_against_N_pm_per_MV_per_cm": 0.25, "shift_against_N_pm_per_percent_of_strain": 1.34}, "N": {"coordination": 3.9, "bond_A": 1.928, "bader_charge_e": -1.7, "born_charge_11_33_e": [-2.67, -2.84]}}, "effective_polar_frequency_11_33_per_cm": [553, 515], "ions'_part_of_the_permittivity_33": {"linear": 6.29, "between fields of ±1 MV/cm": 6.29}, "with_the_ions_clamped": {"e33_C_per_m2": -0.95, "C33_GPa": 451}, "ions'_part_of_e33_C_per_m2": {"linear": 1.73, "between strains of ±0.5%": 1.73}}}}, "changes": {"from": "GaN, stress-free", "the wurtzite phase's static permittivity along c": {"r²SCAN+rVV10": 1.66, "r²SCAN": 1.7, "PBEsol": 1.78, "LDA": 1.8, "HSE06": 1.72, "methods_agree_on_the_sign": "yes"}, "the wurtzite phase's e33, in C/m²": {"r²SCAN+rVV10": -0.01, "r²SCAN": -0.03, "PBEsol": 0.01, "LDA": 0.03, "HSE06": -0.04, "methods_agree_on_the_sign": "no"}, "the wurtzite phase's d33 with its plane clamped, in pm/V": {"r²SCAN+rVV10": 0.16, "r²SCAN": 0.1, "PBEsol": 0.22, "LDA": 0.26, "HSE06": 0.08, "methods_agree_on_the_sign": "yes"}, "the wurtzite phase's thickness coupling kt², in %": {"r²SCAN+rVV10": -0.1, "r²SCAN": -0.2, "PBEsol": -0.1, "LDA": 0.0, "HSE06": -0.2, "methods_agree_on_the_sign": "too close to tell"}, "the wurtzite phase's C33, in GPa": {"r²SCAN+rVV10": -35, "r²SCAN": -34, "PBEsol": -32, "LDA": -36, "HSE06": -34, "methods_agree_on_the_sign": "yes"}}, "r²SCAN+rVV10_structure_of_the_wurtzite_phase": {"cell_A": [[9.485, 0.0, 0.0], [0.0, 10.952, 0.0], [0.0, 0.0, 10.244]], "fractional_positions": {"Ga": "0.9974 0.9979 0.9983; 0.1688 0.2490 0.9988; 0.0031 0.1640 0.2514; 0.1690 0.4139 0.2509; 0.0038 0.9981 0.5023; 0.1706 0.2421 0.5029; 0.0012 0.1650 0.7509; 0.1714 0.4180 0.7488; 0.0004 0.5004 0.9963; 0.1699 0.7508 0.9907; 0.0010 0.6692 0.2534; 0.1697 0.9207 0.2569; 0.0007 0.5014 0.5040; 0.1687 0.7568 0.5080; 0.0036 0.6684 0.7498; 0.1740 0.9160 0.7461; 0.3384 0.0002 0.9977; 0.5017 0.2474 0.9940; 0.3345 0.1637 0.2557; 0.4964 0.4117 0.2504; 0.4978 0.2439 0.5077; 0.3370 0.1662 0.7463; 0.3385 0.5015 0.9841; 0.4989 0.7561 0.9871; 0.5004 0.9250 0.2528; 0.4955 0.7594 0.5075; 0.4967 0.9180 0.7501; 0.8296 0.2430 0.9962; 0.6630 0.1620 0.2470; 0.6615 0.9999 0.5009; 0.8322 0.2452 0.5029; 0.6621 0.1664 0.7549; 0.8291 0.4153 0.7507; 0.6620 0.4973 0.9890; 0.8306 0.7556 0.9955; 0.8298 0.9225 0.2481; 0.6634 0.4980 0.5081; 0.8341 0.7535 0.5035; 0.6584 0.6634 0.7489; 0.8290 0.9186 0.7554", "Be": "0.3342 0.0008 0.5036; 0.5039 0.4133 0.7509; 0.3353 0.6702 0.7506; 0.6652 0.0000 0.9995", "Ti": "0.3323 0.6670 0.2454; 0.3356 0.5005 0.5099; 0.8336 0.4147 0.2480; 0.6659 0.6680 0.2488", "N": "0.0015 0.9986 0.1894; 0.1682 0.2497 0.1900; 0.0000 0.1663 0.4395; 0.1694 0.4162 0.4421; 0.9998 0.9973 0.6910; 0.1666 0.2507 0.6901; 0.0010 0.1664 0.9406; 0.1670 0.4173 0.9390; 0.0001 0.4999 0.1913; 0.1676 0.7503 0.1880; 0.0018 0.6683 0.4411; 0.1768 0.9212 0.4444; 0.9985 0.4993 0.6909; 0.1777 0.7438 0.6942; 0.9982 0.6679 0.9411; 0.1679 0.9179 0.9376; 0.3327 0.0001 0.1867; 0.4985 0.2497 0.1868; 0.3348 0.1567 0.4435; 0.4981 0.4155 0.4392; 0.3350 0.0017 0.6777; 0.5010 0.2606 0.6942; 0.3328 0.1663 0.9369; 0.5007 0.4135 0.9271; 0.3336 0.5014 0.1850; 0.4995 0.7506 0.1883; 0.3334 0.6659 0.4334; 0.4902 0.9219 0.4409; 0.3413 0.5041 0.6904; 0.4892 0.7462 0.6933; 0.3349 0.6683 0.9281; 0.5102 0.9233 0.9408; 0.6653 0.9995 0.1783; 0.8341 0.2504 0.1906; 0.6658 0.1671 0.4367; 0.8327 0.4169 0.4356; 0.6652 0.0006 0.6876; 0.8329 0.2485 0.6905; 0.6661 0.1554 0.9439; 0.8332 0.4142 0.9423; 0.6654 0.4997 0.1890; 0.8319 0.7492 0.1906; 0.6643 0.6668 0.4360; 0.8325 0.9178 0.4377; 0.6575 0.4941 0.6938; 0.8304 0.7488 0.6912; 0.6662 0.6660 0.9408; 0.8231 0.9224 0.9444"}}, "run_times": ["one phase's search with PET-MAD, and its r²SCAN+rVV10 relaxations in our DFT code, 2 runs (96 atoms): 100 to 245 s each on 8 vCPUs (Intel Xeon).", "r²SCAN+rVV10 relaxations and responses to fields and strains, for 1 phase, in our DFT code (96 atoms): 2,105 s on 16 vCPUs (AMD EPYC).", "the phases relaxed again in r²SCAN, in our DFT code, with steps from PET-MAD (96 atoms): 41 s on 8 vCPUs (Intel Xeon).", "r²SCAN relaxations and responses to fields and strains, for 1 phase, in our DFT code (96 atoms): 2,812 s on 16 vCPUs (Intel Xeon).", "the phases relaxed again in PBEsol, in our DFT code, with steps from PET-MAD (96 atoms): 36 s on 8 vCPUs (Intel Xeon).", "PBEsol relaxations and responses to fields and strains, for 1 phase, in our DFT code (96 atoms): 1,924 s on 16 vCPUs (AMD EPYC).", "the phases relaxed again in LDA, in our DFT code, with steps from PET-MAD (96 atoms): 74 s on 8 vCPUs (Intel Xeon).", "LDA relaxations and responses to fields and strains, for 1 phase, in our DFT code (96 atoms): 2,068 s on 16 vCPUs (Intel Xeon).", "HSE06 relaxations and responses to fields and strains, for 1 phase, in our DFT code (96 atoms): 15,692 s on 16 vCPUs (Intel Xeon)."]}